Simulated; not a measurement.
{"formula": "AcAgF4", "space_group": "P4/mmm", "property": "refractive index and optical absorption", "method": {"name": "r²SCAN by independent particles, moved to HSE06's gap, without excitons, local fields, phonons or spin–orbit coupling", "program": "dft", "known_error": "In our tests on 54 crystals with direct gaps over 1.2 eV, it missed the refractive index measured below the gap by 3% on average, while Abbe numbers were about a quarter too high, and absorption near the edge was often only half the measured."}, "notes": ["The onsets rest on HSE06's gap, which is too narrow in such halides, and leave out excitons, which lower a real edge and so take back part of that error. In our tests on five, that gap lay from 1.5 eV under the measured edge of absorption to 0.3 above it.", "The remaining notes are on the crystal's structure and ground state.", "r²SCAN puts Cu's and Ag's filled d levels too high, so such a compound's gap is typically 1 to 2 eV too narrow, and can close.", "With spin–orbit coupling a gap in r²SCAN is usually too narrow, so it needn't be nearer the real one than the gap without."], "caution": "Some of these results are doubtful; see the notes after them.", "structure": {"cell": {"a": 4.206, "c": 5.75}, "sites": [["Ag", "1a", 0, 0, 0], ["Ac", "1d", 0.5, 0.5, 0.5], ["F", "4i", 0, 0.5, 0.2614]], "relaxed_in": "r²SCAN", "starting_structure": "a calculated one from the Alexandria database"}, "values": {"refractive_index_at_long_wavelengths": 1.58, "electronic_permittivity": 2.49, "refractive_index_at_589_nm": 1.59, "refractive_index_at_589_nm_by_polarisation": {"across c": 1.59, "along c": 1.58}, "birefringence_at_long_wavelengths": 0.009, "birefringence_at_589_nm": 0.009, "abbe_number": 77, "onset_of_direct_absorption_at_1_per_μm_eV": 6.14, "onset_above_band_gap_eV": 1.5, "onset_of_direct_absorption_at_10_per_μm_eV": 7.61, "direct_absorption_at_589_nm_per_μm": 0, "efficiency_of_an_ideal_solar_cell_0.5_μm_thick_by_direct_absorption_percent": 0.0}, "ground_state": {"method": "r²SCAN", "program": "dft", "energy_above_hull_meV_per_atom": 84, "magnetic_order": "none"}, "notes_on_the_results": {"notes": ["Every transition is moved up by 1.55 eV, which makes the least direct gap 4.64 eV, as in HSE06. That is also its band gap.", "The transition across r²SCAN's least direct gap, at Γ, is forbidden or nearly so: its Kane energy 2|p|²/m is under 0.01 eV. The first transition at that point whose mean Kane energy is 1 eV or more lies 2.73 eV higher.", "Direct absorption that is under 1 per μm, but can still matter in a thick piece, begins at the least direct gap of 4.64 eV.", "The polarisations' onsets lie close together: their spread, from where one reaches 1 per μm to where all do, is 0.01 eV.", "Up to 12 eV, the mean ε₂, smoothed by 0.1 eV, has a peak of 1.6 at 10.5 eV.", "Spin–orbit coupling, which is left out, narrows the least direct gap by 0.16 eV, and may move the onsets by as much.", "The remaining notes are on the crystal's structure and ground state.", "The crystal's relaxation began in space group C2/m with 6 atoms in the primitive cell, and ended within 0.03 Å of the higher symmetry of space group P4/mmm."]}, "run_times": {"this_property": ["HSE06 single point with band energies (6 atoms, 75 k-points, bands at 7 k-points): 13 s on 16 vCPUs (Intel Xeon).", "r²SCAN single point with independent-particle optics, 2 runs (6 atoms, 150 k-points): 19 s (1 k-point for the optics, 23 empty bands) and 6.1 min (34 empty bands, k·p interpolation between the k-points) on 4 vCPUs (Intel Xeon).", "Together these used 29 vCPU-minutes."]}}